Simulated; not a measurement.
{"formula": "Cu2HgSnSe2S2", "space_group": "Fmm2", "property": "quasiparticle band gap", "method": {"name": "G₀W₀ from HSE06 with the DFT code's correction for the incomplete basis, without phonons or spin–orbit coupling", "program": "The DFT code, with the basis correction from", "known_error": "In our tests on 40 compounds of Cu, G₀W₀ from HSE06 with the basis correction and the self-energy's diagonal alone missed 27 measured band gaps by 0.2 eV on average (by 5% in the median) and by 0.9 at worst, and was too wide in 20 and too narrow in 7. It lay from 0.15 eV above to 0.96 eV above the 13 measured optical gaps, which excitons can lower, and differed from them by 14% in the median. Spin–orbit coupling was included in 1 of those tests."}, "notes": ["Spin–orbit coupling on Hg and Sn can narrow the gap by tenths of an eV or more where their p or d states form a band edge, above all a degenerate one."], "structure": {"cell": {"a": 8.085, "b": 8.092, "c": 11.226}, "sites": [["Cu", "8b", 0.25, 0.25, 0], ["Hg", "4a", 0, 0, 0.2313], ["Sn", "4a", 0, 0, 0.7334], ["Se", "8c", 0, 0.2435, 0.8793], ["S", "8d", 0.2387, 0, 0.5965]], "relaxed_in": "r²SCAN", "starting_structure": "a calculated one from the Open Quantum Materials Database"}, "values": {"band_gap_eV": 0.71, "gap_type": "direct", "valence_top_at": "Γ", "conduction_bottom_at": "Γ", "least_direct_gap_eV": 0.71, "numerical_error_eV": 0.25, "quasiparticle_weight_at_valence_top": 0.72, "quasiparticle_weight_at_conduction_bottom": 0.76, "gap_between_the_same_states_in_HSE06_eV": 0.54, "gap_between_the_same_states_with_bare_exchange_eV": 6.5, "band_gap_with_spin_orbit_eV": null}, "ground_state": {"method": "r²SCAN", "program": "dft", "energy_above_hull_meV_per_atom": 25, "band_gap_eV": 0.07, "band_gap_with_spin_orbit_eV": 0.0, "magnetic_order": "none"}, "notes_on_the_results": {"notes": ["On 96 k-points, with the screening and the empty bands cut off at 100 eV, G₀W₀'s gap is an unconverged 0.41 eV between the final edge states. Extrapolating the mesh, from 32 and 96 points, changes that by +0.05 eV. The DFT code's own correction for the incomplete basis, taken from two further runs on that finer mesh, one without it and one with it and with the program's own choice of bands and screening cutoff, changes it by +0.25 eV. The numerical error is about ±0.25 eV, mostly from the basis. The basis's share of that error isn't measured for this crystal, but is taken as 40% of the correction, and at least 0.25 eV.", "The compact d levels of Cu converge very slowly with the basis in GW, so where they form a band edge, the gap rests on the DFT code's correction for that basis, and may be off by a few tenths of an eV.", "Spin–orbit coupling leaves r²SCAN with little or no gap, so its effect isn't estimated.", "The gap with spin–orbit coupling isn't given. The coupling's effect is taken from r²SCAN's band edges, and without a hybrid the crystal has hardly any gap.", "As is usual, this G₀W₀ takes only the self-energy's diagonal, and linearises the quasiparticle equation. The weights Z are from the runs without the basis correction.", "The DFT code gives the quasiparticle levels and their correction for the basis, and our own scripts extrapolate them in k-points and interpolate them onto a denser mesh of k-points."]}, "run_times": {"this_property": ["G₀W₀@HSE06 quasiparticle energies with their ground state (8 atoms, 32 k-points, 475 bands, 100 eV screening cutoff): 36 s on 16 vCPUs (AMD EPYC).", "G₀W₀@HSE06 quasiparticle energies with their ground state (8 atoms, 96 k-points, 475 bands, 100 eV screening cutoff): 76 s on 60 vCPUs (Intel Xeon).", "r²SCAN single point with band energies, 2 runs (8 atoms, 245 k-points): 17 s (bands at 3 k-points) and 20 s (bands at 13 k-points) on 4 vCPUs (AMD EPYC).", "G₀W₀@HSE06 quasiparticle energies without the basis correction, with their ground state (8 atoms, 96 k-points, 475 bands, 100 eV screening cutoff): 16 min on 4 vCPUs (Intel Xeon).", "G₀W₀@HSE06 quasiparticle energies with the basis correction, with their ground state (8 atoms, 96 k-points, 305 bands, 100 eV screening cutoff): 15 min on 4 vCPUs (Intel Xeon).", "r²SCAN+SOC single point with band energies (8 atoms, 128 k-points, with a search for the band edges over many further k-points): 23 s on 16 vCPUs (AMD EPYC).", "Together these used 3.6 vCPU-hours."]}}